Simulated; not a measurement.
{"formula": "Hf2TiSe4", "space_group": "C2/m", "property": "electric field gradients and quadrupole couplings", "method": {"name": "r²SCAN", "program": "dft", "known_error": "In our tests on 74 crystals, none a known magnet or with a U, 83 quadrupole couplings lay typically 10% from the measured ones, but small ones can be far off, and in four salts with nearly degenerate d orbitals Fe's Mössbauer splittings were mostly 1.6 to 3 times too large."}, "notes": ["The gradients are for atoms at rest. Vzz is the tensor's principal value of largest size. A coupling is the size of eQVzz/h, for the isotope's tabulated quadrupole moment Q (Stone, IAEA, INDC(NDS)-0833, 2021). A site's number counts its element's sites in the structure's order.", "Spin–orbit coupling is left out, which can move the gradients at and beside Hf. In our tests it moved some heavy elements' by next to nothing, and Bi's in Bi₂Se₃ by over half.", "The gradients are those of the magnetic state, whose order, uneven filling of the orbitals or slight distortion can give a site a gradient or an asymmetry that the structure's symmetry forbids. Where it makes a site's atoms differ, the largest is given. An NQR line leaves out the hyperfine field of that order, which would split it.", "The remaining notes are on the crystal's structure and ground state.", "Without a U, r²SCAN can turn an insulating sulfide or selenide with moments into a metal, as r²SCAN did GaV₄S₈ in our tests, though most such metals had no gap in HSE06 either.", "r²SCAN can give a metal moments that are too large, or that the real one lacks, and can choose the wrong order."], "caution": "Some of these results are doubtful; see the notes after them.", "structure": {"cell": {"a": 14.295, "b": 3.639, "c": 6.483, "beta": 116.48}, "sites": [["Hf", "4i", 0.2534, 0, 0.2751], ["Ti", "2a", 0, 0, 0], ["Se", "4i", 0.1152, 0, 0.4469], ["Se", "4i", 0.3727, 0, 0.0392]], "relaxed_in": "r²SCAN", "starting_structure": "a calculated one from the Alexandria database"}, "values": {"sites": {"Hf": {"Vzz_1e21_V_per_m2": -12.0, "asymmetry": 0.09, "isotope": "177Hf", "quadrupole_coupling_size_MHz": 977, "highest_NQR_line_MHz": 209}, "Ti": {"Vzz_1e21_V_per_m2": -2.57, "asymmetry": 0.75, "Vzz_axis": "at 23° to its shortest bond (to Se)", "isotope": "49Ti", "quadrupole_coupling_size_MHz": 15.4, "highest_NQR_line_MHz": 3.1}, "Se1": {"Vzz_1e21_V_per_m2": -3.69, "asymmetry": 0.57}, "Se2": {"Vzz_1e21_V_per_m2": -3.76, "asymmetry": 0.71}}}, "ground_state": {"method": "r²SCAN", "program": "dft", "energy_above_hull_meV_per_atom": 24, "magnetic_order": "antiferromagnetic"}, "notes_on_the_results": {"notes": ["At Hf, Se1 and Se2, a coarser mesh of k-points may change the gradient by up to a quarter, or by 0.04 × 10²¹ V/m² where it is small."]}, "run_times": {"this_property": ["r²SCAN single point with electric field gradients, 2 runs (14 atoms, spin-polarised): 95 s (400 k-points) and 2.4 min (735 k-points) on 16 vCPUs (Intel Xeon)."]}}